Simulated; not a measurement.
{"formula": "PdAlF6", "space_group": "P-1", "property": "band gap", "method": {"name": "HSE06, without phonons or spin–orbit coupling", "program": "dft", "known_error": "In our one test on a magnet of a 4d or 5d metal HSE06's gap was about 2 eV wider than the measured one, and in 44 magnetic insulators of 3d metals it missed by 0.7 eV on average."}, "notes": ["Whether the gap is direct is judged in the zone of the magnetic cell, which is twice as large as the crystal's primitive cell and folds its bands.", "Excitations within a partly filled d shell can absorb light far below this gap.", "The remaining notes are on the crystal's structure and ground state.", "r²SCAN can choose the wrong magnetic order, or give one to a crystal that really has none."], "caution": "The crystal's structure or ground state is in some doubt; see the notes after the results.", "values": {"band_gap_eV": 2.92, "gap_type": "indirect", "least_direct_gap_eV": 2.95, "sizes_of_the_largest_moments_within_atomic_spheres_μB": {"Pd": 0.65}}, "structure": {"cell": {"a": 4.837, "b": 4.889, "c": 5.19, "alpha": 62.76, "beta": 89.71, "gamma": 61.13}, "sites": [["Pd", "1a", 0, 0, 0], ["Al", "1f", 0.5, 0, 0.5], ["F", "2i", 0.1251, 0.1398, 0.2571], ["F", "2i", 0.2571, 0.1453, 0.7368], ["F", "2i", 0.4195, 0.4438, 0.2759]], "relaxed_in": "r²SCAN", "starting_structure": "a calculated one from the Alexandria database"}, "ground_state": {"method": "r²SCAN", "program": "dft", "energy_above_hull_meV_per_atom": 74, "band_gap_eV": 1.13, "magnetic_order": "antiferromagnetic", "kind_of_order_is_decided_in_this_method": false}, "notes_on_the_results": {"notes": ["The remaining notes are on the crystal's structure and ground state.", "The magnetic order is undecided, since the lowest states are too close to rank with confidence.", "The gap depends on the order: in r²SCAN and on the same k-points, another state, with a net moment of 1.0 μB per formula unit, has a gap that is 0.14 eV narrower."]}, "run_times": {"this_property": ["HSE06 single point with band energies (16 atoms, 48 k-points, bands at 5 k-points, spin-polarised): 24 s on 16 vCPUs (AMD EPYC)."]}}